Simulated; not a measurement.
{"formula": "La3Mg2Ag3In", "space_group": "Amm2", "property": "plasma frequency and Fermi velocity", "method": {"name": "r²SCAN", "program": "The DFT code and BoltzTraP2 26.3.1", "known_error": "In our tests on 28 metals, its plasma frequencies missed the measured ones by 13% in the median and were mostly too high, most of all in the magnets Fe and FeSn, at 1.7 and 2.6 times the measured."}, "notes": ["BoltzTraP2 interpolated the bands from 1044 irreducible k-points. The sums over the Fermi surface are at 300 K, without spin–orbit coupling. The plasma frequency is Drude's, unscreened. All electrons are taken to have one mean free path λ, which isn't calculated. Correlations that make electrons heavier are left out."], "values": {"plasma_frequency_eV": 2.95, "rms_fermi_velocity_1e5_m_per_s": 3.06, "resistivity_times_mean_free_path_1e-16_ohm_m2": 18.5, "lowest_plasma_frequency_eV": 2.35, "highest_plasma_frequency_eV": 3.87, "resistivity_times_mean_free_path_along_best_axis_1e-16_ohm_m2": 11.4, "resistivity_times_mean_free_path_along_worst_axis_1e-16_ohm_m2": 27.4}, "structure": {"cell": {"a": 4.492, "b": 13.354, "c": 7.819}, "sites": [["La", "2a", 0, 0, 0], ["La", "4d", 0, 0.2039, 0.3639], ["Mg", "4e", 0.5, 0.1173, 0.6906], ["Ag", "2a", 0, 0, 0.5851], ["Ag", "4e", 0.5, 0.1682, 0.0695], ["In", "2b", 0.5, 0, 0.3374]], "relaxed_in": "r²SCAN", "starting_structure": "a calculated one, made by putting other elements into a structure from the Materials Project or the Crystallography Open Database and relaxing it with the learned potential PET-OMat"}, "ground_state": {"method": "r²SCAN", "program": "dft", "energy_above_hull_meV_per_atom": 9, "magnetic_order": "none"}, "notes_on_the_results": {"notes": ["The plasma frequency is 3.87 eV along a, 2.38 along c and 2.35 along b, with a root mean square of 2.95. On their own k-mesh, these sums have 0.93 states per eV and atom at the Fermi level.", "The resistivity times λ is 11.4 × 10⁻¹⁶ Ω m² along a, 26.2 along c and 27.4 along b, with a harmonic mean of 18.5."]}, "run_times": {"this_property": ["r²SCAN single point with band energies (9 atoms, 180 k-points, bands at 65 k-points): 39 s on 4 vCPUs (AMD EPYC).", "r²SCAN single point with band energies, 6 runs (9 atoms, 180 k-points): from 19 s (bands at 168 k-points) to 64 s (bands at 1,044 k-points) on 16 vCPUs (AMD EPYC), summing to 3.6 min.", "BoltzTraP2, band interpolation and Boltzmann transport, 4 runs (9 atoms, 6 bands): from 3 s (65 irreducible k-points) to 7 s (1,044 irreducible k-points) on 4 vCPUs (Intel Xeon), summing to 16 s.", "Together these used 62 vCPU-minutes."]}}